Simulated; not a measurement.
{"material": "amorphous SiO₂/largely crystalline HfO₂ with an oxide layer of 50% Cs and 50% Nb", "family": "dipole layers between amorphous silica and largely crystalline hafnia", "design": {"dopant": "Cs", "codopant": "Nb", "share": 50}, "added_cations_1e14_per_cm2": {"Cs": 3.63, "Nb": 3.63}, "method": "Learned potentials made this structure. NEP89 quenched the two films, and PET-MAD relaxed them, and then, with every mass set to 25 u, melted the middle of the stack at 5000 K, held it at 3200 K for 4.5 ps, cooled it to 1400 K in 9 ps and then to 100 K, and relaxed it. r²SCAN at 500 eV (PAW, Γ point, dipole correction) then relaxed it for up to 12 steps, towards 0.12 eV/Å. Atoms tagged 0 stayed where the potentials put them, and those tagged 2 moved as one body. The undoped stacks' and crystalline oxides' values were calculated beforehand in the DFT code, with the same PAW files. A threshold shift is the vacuum step of a blank, which is the same stack with a layer of HfO₂, less this stack's.", "check_against_measurements": "This method missed its check: for six elements, differences between mean shifts were 0.32 V off, where 0.25 was allowed and predicting no change gives 0.44. That supports a large change's direction, and not its size. The other quantities are unchecked. No measured shift was compared for Cs. No measured shift was compared for Nb.", "limits": "There is no silicon channel, gate metal or fixed charge, and the layer was put at the interface by hand. The potentials have no explicit long-range electrostatics. PET-MAD's energies favour large dipoles more than r²SCAN's do, so it probably exaggerates differences between layers. The slab's free faces can set its gap. The melt's height is fixed by an assumed volume for each oxide, which the added thickness mostly repeats.", "note": "This is one small glass. Its step scatters from glass to glass by 0.6 to 1.2 V, depending on the layer, so only the mean of many is a prediction. A state's shares are as the DFT code divides it among the atoms, and another division would give other shares.", "zero_of_the_shifts": "The blank only adds HfO₂ to HfO₂, which should shift nothing, yet its vacuum step lies 0.26 ± 0.05 V from that of the stack with no layer, for an unknown cause. So the zero of these shifts is unsure by about that much, and those from the blank were mostly more negative than the measured ones.", "threshold_shift_of_all_cells_V": {"mean": -1.12, "standard_error": 0.103, "cells": 126, "mean_from_the_stack_with_no_layer": -0.86}, "r2SCAN": {"vacuum_step_hafnia_less_silica_eV": -0.109, "slab_gap_eV": 2.055, "highest_filled_state_shares": {"Si": 0.0, "O": 0.95, "Hf": 0.05, "Nb": 0.0, "Cs": 0.0}, "lowest_empty_state_shares": {"Si": 0.02, "O": 0.32, "Hf": 0.01, "Nb": 0.65, "Cs": 0.01}, "threshold_shift_V": -2.033, "largest_force_left_eV_per_angstrom": 1.391, "dopants": {"Cs": {"effective_coordination_number": 5.56, "oxygen_bond_angstrom": 3.048, "share_of_its_oxygens_on_Si": 0.18, "share_of_its_oxygens_on_Hf": 0.65}, "Nb": {"effective_coordination_number": 4.28, "oxygen_bond_angstrom": 1.893, "share_of_its_oxygens_on_Si": 0.41, "share_of_its_oxygens_on_Hf": 0.41}}, "Si_O_Si_bridges": 45, "oxygens_on_one_Si": 7, "O_O_bonds": 0}, "structure_from_the_learned_potentials": {"cell_angstrom": [10.5, 10.5, 30.0], "elements": "Si Si O O O Si O Si Si O O Si O O Si O O O O O O Si O O Si Si Si Si O O O Si O O O O Si O Si O O O O O Si O O O Si O O Si O Si O O Si O O O Si O Si O O O O O Si O Si O Hf O Hf O O O O O O O O O Hf Hf Hf Hf O O O O O O O Hf Hf Hf O O O O O Hf Hf O O O O Hf O Hf O O O Hf O Hf Hf O Hf O O Hf O O O O Hf Hf Hf O Hf O O O O O Hf O Hf O O O Nb O O Nb Nb O O O O Cs O O O O Cs Nb O O Cs Cs", "tags": "11010011101110000100101101000010011000100000001101111100010111110011101111111111112121212122211211222122222122221212212212121221212111212111122211111111111111111111", "positions_angstrom": [[7.674, 3.526, 10.419], [5.723, 7.546, 9.519], [6.332, 1.3, 5.157], [0.636, 3.702, 11.506], [5.314, 8.679, 8.365], [4.929, 1.329, 6.011], [10.375, 7.387, 18.744], [5.329, 2.896, 12.126], [1.136, 9.285, 11.487], [9.841, 3.925, 6.884], [4.358, 4.13, 12.643], [6.215, 8.514, 12.529], [10.488, 1.356, 11.183], [1.359, 10.039, 5.404], [8.41, 9.022, 7.351], [3.289, 8.158, 5.584], [5.456, 6.79, 6.38], [6.094, 3.569, 10.835], [3.045, 9.826, 7.597], [9.927, 9.384, 6.922], [4.511, 6.536, 9.972], [8.284, 3.799, 7.346], [2.388, 1.973, 10.341], [0.085, 9.057, 12.776], [10.483, 0.13, 6.049], [1.006, 6.646, 10.443], [7.74, 1.018, 5.932], [6.879, 6.454, 7.075], [4.402, 2.863, 6.091], [0.426, 1.409, 6.919], [1.854, 7.875, 11.116], [3.821, 6.833, 6.363], [3.861, 0.31, 5.321], [6.376, 2.444, 13.283], [8.07, 1.987, 10.687], [8.003, 7.577, 6.746], [0.567, 2.962, 7.31], [3.082, 6.84, 7.842], [0.872, 2.508, 10.444], [7.867, 2.301, 6.918], [8.279, 9.181, 8.943], [9.19, 0.723, 5.178], [6.716, 6.516, 8.694], [3.444, 5.372, 5.737], [4.472, 10.071, 8.37], [1.948, 3.514, 6.736], [8.457, 10.4, 12.121], [4.139, 10.481, 9.894], [2.856, 9.693, 5.966], [8.538, 4.476, 11.414], [4.387, 1.611, 11.891], [3.426, 5.799, 9.014], [6.184, 8.294, 10.897], [9.014, 1.387, 11.857], [8.104, 3.951, 8.938], [0.556, 2.949, 8.928], [3.469, 4.04, 6.686], [8.909, 8.007, 11.097], [7.447, 10.14, 6.713], [5.143, 7.408, 13.084], [8.958, 8.899, 12.434], [2.338, 10.323, 11.843], [10.005, 4.693, 12.115], [0.158, 6.108, 11.71], [3.98, 4.497, 8.191], [5.157, 0.792, 7.544], [2.056, 5.563, 9.85], [0.228, 9.612, 10.158], [3.317, 0.832, 10.982], [7.414, 4.981, 6.65], [9.582, 8.523, 9.744], [10.472, 7.213, 9.278], [7.667, 4.562, 20.722], [9.718, 5.276, 20.754], [7.693, 1.462, 20.387], [4.271, 5.677, 15.183], [0.064, 10.148, 17.492], [4.52, 9.36, 18.337], [7.649, 6.003, 19.314], [7.674, 8.81, 19.031], [10.206, 3.476, 18.28], [9.235, 2.864, 21.19], [2.384, 9.567, 24.834], [1.752, 5.31, 20.19], [2.382, 2.883, 23.309], [8.388, 2.936, 17.389], [5.881, 8.132, 23.314], [9.656, 9.253, 19.06], [4.132, 6.728, 22.828], [6.14, 2.811, 21.248], [9.383, 9.563, 24.839], [7.632, 9.25, 23.022], [2.381, 1.507, 24.781], [9.276, 7.989, 21.165], [6.811, 5.053, 13.852], [4.134, 0.217, 24.406], [1.101, 0.564, 20.903], [4.048, 8.86, 20.194], [2.382, 6.757, 24.784], [0.632, 9.25, 23.018], [0.635, 6.729, 22.827], [2.066, 1.604, 16.446], [0.632, 4.0, 23.016], [5.882, 2.884, 23.309], [7.633, 0.216, 24.407], [2.38, 4.315, 24.835], [7.631, 6.73, 22.828], [7.57, 3.275, 19.223], [4.131, 1.479, 22.825], [7.633, 5.467, 24.407], [0.635, 1.478, 22.823], [9.382, 2.882, 23.308], [7.687, 1.089, 18.213], [5.884, 4.311, 24.838], [5.716, 8.387, 21.209], [4.132, 5.467, 24.41], [7.634, 1.478, 22.824], [4.017, 5.737, 20.824], [0.633, 5.466, 24.406], [9.383, 6.754, 24.782], [7.401, 7.51, 20.505], [4.133, 4.001, 23.021], [2.559, 7.706, 21.199], [9.382, 8.132, 23.313], [3.083, 0.17, 20.643], [4.136, 9.253, 23.017], [9.382, 1.502, 24.777], [4.446, 1.832, 18.488], [2.384, 8.133, 23.312], [4.261, 2.052, 20.496], [0.633, 0.217, 24.405], [6.02, 5.633, 21.194], [0.462, 3.744, 20.212], [8.336, 4.47, 15.996], [5.882, 9.561, 24.843], [4.246, 6.955, 19.358], [9.383, 4.313, 24.836], [2.163, 2.636, 21.234], [5.687, 0.416, 18.099], [5.894, 0.5, 20.191], [0.6, 6.993, 20.55], [5.884, 1.501, 24.776], [7.633, 4.001, 23.019], [5.88, 6.752, 24.784], [5.058, 5.598, 13.629], [9.746, 2.023, 16.215], [8.948, 2.2, 13.249], [8.047, 3.621, 14.334], [0.578, 1.458, 17.382], [5.8, 9.945, 13.152], [7.252, 2.332, 15.585], [5.548, 0.23, 15.992], [7.708, 8.163, 13.191], [3.187, 4.197, 17.39], [8.07, 10.179, 14.935], [9.383, 0.327, 20.426], [1.014, 1.706, 19.297], [9.683, 4.65, 13.698], [2.923, 9.748, 15.077], [6.672, 0.613, 14.577], [0.879, 9.231, 20.175], [4.094, 3.967, 20.026], [6.286, 7.206, 16.971], [10.363, 6.534, 16.042]]}, "structure_after_r2SCAN": {"cell_angstrom": [10.5, 10.5, 30.0], "elements": "Si Si O O O Si O Si Si O O Si O O Si O O O O O O Si O O Si Si Si Si O O O Si O O O O Si O Si O O O O O Si O O O Si O O Si O Si O O Si O O O Si O Si O O O O O Si O Si O Hf O Hf O O O O O O O O O Hf Hf Hf Hf O O O O O O O Hf Hf Hf O O O O O Hf Hf O O O O Hf O Hf O O O Hf O Hf Hf O Hf O O Hf O O O O Hf Hf Hf O Hf O O O O O Hf O Hf O O O Nb O O Nb Nb O O O O Cs O O O O Cs Nb O O Cs Cs", "tags": "11010011101110000100101101000010011000100000001101111100010111110011101111111111112121212122211211222122222122221212212212121221212111212111122211111111111111111111", "positions_angstrom": [[7.701, 3.48, 10.414], [5.708, 7.53, 9.506], [6.332, 1.3, 5.157], [0.621, 3.66, 11.499], [5.314, 8.679, 8.365], [4.929, 1.329, 6.011], [11.274, 6.764, 18.468], [5.44, 2.766, 12.218], [1.18, 9.27, 11.436], [9.841, 3.925, 6.884], [4.508, 4.007, 12.786], [6.301, 8.346, 12.499], [10.576, 1.296, 11.103], [1.359, 10.039, 5.404], [8.41, 9.022, 7.351], [3.289, 8.158, 5.584], [5.456, 6.79, 6.38], [6.143, 3.46, 10.896], [3.045, 9.826, 7.597], [9.927, 9.384, 6.922], [4.498, 6.52, 9.962], [8.284, 3.799, 7.346], [2.472, 2.023, 10.375], [0.195, 9.078, 12.738], [10.483, 0.13, 6.049], [0.98, 6.645, 10.39], [7.74, 1.018, 5.932], [6.879, 6.454, 7.075], [4.402, 2.863, 6.091], [0.426, 1.409, 6.919], [1.872, 7.845, 11.038], [3.821, 6.833, 6.363], [3.861, 0.31, 5.321], [6.515, 2.305, 13.355], [8.164, 1.956, 10.602], [8.003, 7.577, 6.746], [0.567, 2.962, 7.31], [3.082, 6.84, 7.842], [0.933, 2.496, 10.426], [7.867, 2.301, 6.918], [8.279, 9.181, 8.943], [9.19, 0.723, 5.178], [6.716, 6.516, 8.694], [3.444, 5.372, 5.737], [4.472, 10.071, 8.37], [1.948, 3.514, 6.736], [8.473, 10.355, 12.0], [4.182, 10.514, 9.878], [2.856, 9.693, 5.966], [8.514, 4.448, 11.434], [4.465, 1.525, 11.94], [3.408, 5.793, 9.011], [6.198, 8.243, 10.874], [9.097, 1.303, 11.74], [8.104, 3.951, 8.938], [0.556, 2.949, 8.928], [3.469, 4.04, 6.686], [9.004, 8.069, 11.181], [7.447, 10.14, 6.713], [5.218, 7.244, 13.066], [9.028, 8.92, 12.61], [2.391, 10.296, 11.777], [10.005, 4.679, 12.07], [0.159, 6.076, 11.661], [3.98, 4.497, 8.191], [5.157, 0.792, 7.544], [2.021, 5.537, 9.806], [0.283, 9.598, 10.09], [3.368, 0.831, 10.997], [7.414, 4.981, 6.65], [9.576, 8.541, 9.786], [10.413, 7.203, 9.259], [8.592, 3.926, 20.518], [10.659, 4.626, 20.525], [8.646, 0.815, 20.23], [4.148, 5.656, 15.162], [0.943, 9.629, 17.257], [5.442, 8.639, 18.18], [8.578, 5.377, 19.12], [8.557, 8.219, 18.783], [11.028, 2.83, 18.062], [10.15, 2.215, 20.966], [3.303, 8.882, 24.6], [2.657, 4.653, 19.9], [3.3, 2.198, 23.074], [9.136, 2.308, 17.186], [6.8, 7.447, 23.08], [10.587, 8.636, 18.783], [5.051, 6.043, 22.594], [7.044, 2.144, 21.031], [10.302, 8.878, 24.605], [8.55, 8.565, 22.787], [3.3, 0.822, 24.547], [10.205, 7.343, 20.919], [6.831, 4.832, 14.286], [5.053, -0.468, 24.172], [2.013, -0.093, 20.656], [4.928, 8.146, 20.022], [3.301, 6.072, 24.55], [1.551, 8.565, 22.784], [1.554, 6.044, 22.593], [2.862, 1.216, 16.261], [1.551, 3.315, 22.782], [6.801, 2.199, 23.075], [8.552, -0.469, 24.173], [3.299, 3.63, 24.601], [8.549, 6.045, 22.594], [8.439, 2.631, 19.042], [5.05, 0.794, 22.591], [8.551, 4.782, 24.173], [1.553, 0.793, 22.589], [10.301, 2.198, 23.074], [8.654, 0.44, 18.024], [6.802, 3.626, 24.604], [6.627, 7.699, 20.983], [5.051, 4.782, 24.175], [8.552, 0.794, 22.59], [4.934, 5.002, 20.583], [1.552, 4.781, 24.172], [10.302, 6.069, 24.547], [8.332, 6.899, 20.27], [5.051, 3.316, 22.786], [3.435, 7.027, 20.977], [10.301, 7.448, 23.078], [3.999, -0.499, 20.412], [5.054, 8.568, 22.783], [10.301, 0.818, 24.543], [5.459, 1.034, 18.299], [3.302, 7.448, 23.077], [5.192, 1.356, 20.274], [1.552, -0.468, 24.17], [6.919, 4.942, 20.967], [1.407, 3.085, 19.994], [8.831, 3.996, 16.012], [6.8, 8.876, 24.609], [5.149, 6.254, 19.154], [10.302, 3.628, 24.602], [3.085, 1.977, 21.0], [6.724, -0.39, 18.015], [6.877, -0.195, 20.057], [1.499, 6.329, 20.284], [6.802, 0.816, 24.542], [8.552, 3.316, 22.784], [6.798, 6.067, 24.55], [5.16, 5.486, 13.753], [10.495, 1.495, 15.973], [9.079, 2.113, 13.148], [8.242, 3.454, 14.334], [1.367, 0.981, 17.158], [5.981, 9.802, 13.158], [7.732, 1.906, 15.52], [6.483, -0.445, 15.912], [7.746, 7.925, 13.126], [4.732, 3.344, 16.924], [8.724, 9.914, 14.237], [10.321, -0.344, 20.218], [1.876, 1.099, 19.08], [9.72, 4.61, 13.66], [3.659, 8.922, 15.591], [7.169, 0.312, 14.387], [1.818, 8.591, 19.872], [5.001, 3.256, 19.728], [7.198, 6.546, 16.783], [11.553, 5.232, 16.049]]}, "run_times": ["melt and quench of 2 cells with the learned potential PET-MAD, 64 runs (164 atoms): 2,175 to 7,073 s each on 4 vCPUs (AMD EPYC, Intel Xeon).", "r²SCAN relaxation, 127 runs (164 atoms): 113 to 1,420 s each on 16 vCPUs (AMD EPYC, Intel Xeon).", "HSE06 single point, 4 runs (164 atoms): 481 to 994 s each on 16 vCPUs (AMD EPYC, Intel Xeon)."]}